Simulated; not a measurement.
{"formula": "Ti3Sn5S12", "space_group": "Pm", "property": "Bader charges", "method": {"name": "r²SCAN+rVV10, with Bader's analysis of the density", "program": "our DFT code", "known_error": "In our tests on over 100 crystals, our DFT code's and VASP's mean charges of an element differed by 0.01 e in the median, and by about 0.3 e at most, in perchlorates, where our DFT code's match a calculation with all the electrons."}, "notes": ["Sites are numbered by element in the order of the structure's list, and are given only where an element's atoms differ by 0.05 e or more.", "A Bader charge is not an oxidation state: in a salt it's usually smaller, and in an alloy it also counts how the atoms share the space.", "Our own script averages the atoms' charges, and gives any maximum of the density on a bond between two like atoms of a non-metal or metalloid to those atoms.", "The values leave out spin–orbit coupling."], "caution": "The crystal's structure or ground state is in some doubt; see the notes after the results.", "values": {"mean_charges_e": {"Ti": 1.87, "Sn": 1.23, "S": -0.98}, "charges_of_unlike_sites_e": {"Sn1": 1.08, "Sn2": 1.11, "Sn3": 1.13, "Sn4": 1.71, "Sn5": 1.11, "S1": -1.0, "S2": -0.95, "S3": -1.03, "S4": -0.93, "S5": -0.97, "S6": -0.95, "S7": -0.95, "S8": -0.99, "S9": -1.03, "S10": -0.93, "S11": -1.01, "S12": -1.01}, "mean_basin_volumes_Å3": {"Ti": 9.0, "Sn": 21.2, "S": 25.7}}, "structure": {"cell": {"a": 9.017, "b": 3.608, "c": 13.567, "beta": 90.47}, "sites": [["Ti", "1a", 0, 0, 0], ["Ti", "1a", 0.4836, 0, 0.6046], ["Ti", "1b", 0.1678, 0.5, 0.5123], ["Sn", "1a", 0.3626, 0, 0.2363], ["Sn", "1a", 0.8692, 0, 0.395], ["Sn", "1b", 0.2933, 0.5, 0.8833], ["Sn", "1b", 0.6754, 0.5, 0.1097], ["Sn", "1b", 0.7803, 0.5, 0.732], ["S", "1a", 0.0085, 0, 0.5702], ["S", "1a", 0.096, 0, 0.8392], ["S", "1a", 0.3367, 0, 0.4549], ["S", "1a", 0.4968, 0, 0.0524], ["S", "1a", 0.5858, 0, 0.7711], ["S", "1a", 0.8602, 0, 0.1613], ["S", "1b", 0.0624, 0.5, 0.3498], ["S", "1b", 0.1551, 0.5, 0.0605], ["S", "1b", 0.3165, 0.5, 0.6627], ["S", "1b", 0.5595, 0.5, 0.2803], ["S", "1b", 0.6454, 0.5, 0.551], ["S", "1b", 0.8229, 0.5, 0.948]], "relaxed_in": "r²SCAN+rVV10", "starting_structure": "a calculated one from the Materials Project"}, "ground_state": {"method": "r²SCAN+rVV10", "program": "our DFT code", "energy_above_hull_meV_per_atom": 7, "magnetic_order": "none"}, "notes_on_the_results": {"notes": ["The remaining notes are on the crystal's structure and ground state.", "In r²SCAN+rVV10, a gap as narrow as this crystal's is often half the real one, or less."]}, "run_times": {"this_property": ["Our DFT code, r²SCAN+rVV10 single point with Bader charges (20 atoms, 84 k-points): 32 s on 16 vCPUs (AMD EPYC)."]}}